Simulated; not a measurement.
{"formula": "Bi2Te2.667Se0.333", "space_group": "R-3m", "property": "random alloy", "of": {"alloy": "Bi2(Te1-xSex)3", "x": 0.111}, "method": {"name": "r²SCAN+rVV10 on a special quasirandom cell of 75 atoms, at 0 K and without the entropy of mixing; the gap is HSE06's without spin–orbit coupling, self-consistent on one k-point, plus what a dense mesh adds in the end members, and with degenerate band edges averaged", "program": "The DFT code, and icet 4.0 for the arrangement", "known_error": "In our tests on 56 compounds of Tl, Pb or Bi, HSE06 without spin–orbit coupling missed the measured gap by 0.5 eV on average, and was usually too wide; in 15 alloys, mostly of tetrahedral semiconductors, its bowing was 0.2 eV off on average."}, "notes": ["The distances are means over each shared site's 3 or 6 nearest atoms.", "Se is spread evenly over 2 kinds of site, though real atoms may prefer one.", "The formation energy is relative to rhombohedral Bi, trigonal Se and trigonal Te.", "Our list of phases has no other structure of this formula, so none was compared.", "Coordinates of k are in the reciprocal axes of the conventional cell."], "values": {"band_gap_eV": 0.8, "band_gap_with_spin_orbit_eV": null, "gap_type": "direct", "valence_top_at": "Γ", "conduction_bottom_at": "Γ", "gaps_to_the_conduction_edge_at_other_points_eV": {"zone-boundary point k = (0, 0, 1.5)": 1.09, "zone-boundary point k = (0.5, 0, 0.5)": 1.17}, "bowing_at_this_x_eV": 0.57, "end_members_gaps_in_this_structure_eV": {"Bi2Te3": 0.86, "Bi2Se3": 0.82}, "mixing_energy_meV_per_atom": 4.7, "interaction_parameter_eV_per_shared_site": 0.079, "formation_energy_eV_per_atom": -0.285, "density_g_per_cm3": 7.58, "volume_Å3_per_atom": 34.39, "volume_above_vegards_law_percent": 0.1, "mean_nearest_neighbour_distances_Å": {"Bi–Te": 3.15, "Bi–Se": 3.03}}, "structure": {"cell": {"a": 4.365, "c": 31.254}, "sites": [["Bi", "6c", 0, 0, 0.3981], [{"Te": 0.889, "Se": 0.111}, "3a", 0, 0, 0], [{"Te": 0.889, "Se": 0.111}, "6c", 0, 0, 0.2142]], "relaxed_in": "r²SCAN+rVV10", "starting_structure": "one between the relaxed Bi2Te3 and Bi2Se3, both begun in the structure of Bi2Te3, which is a measured one from the Crystallography Open Database"}, "ground_state": {"method": "r²SCAN+rVV10", "program": "dft", "energy_above_hull_meV_per_atom": 8}, "notes_on_the_results": {"notes": ["The gap with spin–orbit coupling has no value, since the coupling may have inverted r²SCAN+rVV10's bands, whose gap is 0.63 eV without it. Taken as it stands, the coupling's change of −0.34 eV would give 0.46 eV.", "Among measured and predicted phases the hull is of another form of Bi2Te3 (R-3m) and Bi2Te2Se (R-3m), and lies 3 meV per atom below the end members in this structure, from which the mixing energy is taken.", "The structure is the supercell's average, in Bi2Te3's symmetry, and the atoms lie up to 0.26 Å from its sites. A learned potential took the relaxation's first steps, and DFT finished it."]}, "run_times": {"this_property": ["r²SCAN+rVV10 single point, 6 runs (5 atoms): from 10 s (100 k-points) to 25 s (100 k-points, spin-polarised) on 4 vCPUs, summing to 1.7 min.", "r²SCAN+rVV10 relaxation, 5 runs (5 atoms): from 28 s (64 k-points, 5 steps) to 77 s (121 k-points, 8 steps) on 4 vCPUs (Intel Xeon), summing to 4.5 min.", "r²SCAN+rVV10 relaxation, 3 runs: from 31 s (5 atoms, 338 k-points, 8 steps) to 36 min (75 atoms, 2×2×2 k-mesh, 6 steps) on 16 vCPUs (Intel Xeon), summing to 37 min.", "r²SCAN+rVV10 single point with band energies, 6 runs (5 atoms): from 8 s (144 k-points, bands at 23 k-points) to 20 s (144 k-points, bands at 94 k-points) on 4 vCPUs, summing to 81 s.", "r²SCAN+rVV10 single point with band energies (75 atoms, 1 k-point, bands at 11 k-points): 18 min on 16 vCPUs (Intel Xeon).", "r²SCAN+rVV10+SOC single point with band energies, 3 runs (5 atoms, bands at 6 k-points): from 28 s (100 k-points) to 52 s (15 k-points) on 4 vCPUs (Intel Xeon), summing to 2.1 min.", "r²SCAN+rVV10+SOC single point with band energies (5 atoms, 100 k-points, with a search for the band edges): 66 s on 16 vCPUs (Intel Xeon).", "r²SCAN+rVV10+SOC single point with band energies (75 atoms, 1 k-point, bands at 1 k-point): 11 min on 32 vCPUs (AMD EPYC).", "The learned potential PET-MAD, first guess at the structure, which DFT may not use (5 atoms): 11 s on 4 vCPUs (Intel Xeon).", "The learned potential PET-MAD, relaxations of the shaken end members, with the choice of their supercell (75 atoms): 25 s on 4 vCPUs (Intel Xeon).", "HSE06 single point with band energies, 4 runs (5 atoms, bands at 6 k-points): from 66 s (121 k-points) to 2.5 min (15 k-points) on 16 vCPUs, summing to 6.4 min.", "icet and the learned potential PET-MAD, search for a special quasirandom structure, and its relaxation to start DFT from (75 atoms): 38 s on 4 vCPUs (Intel Xeon).", "HSE06 single point with unfolded bands (75 atoms, 1 k-point, bands at 4 k-points): 24 min on 32 vCPUs (AMD EPYC).", "Together these used 36 vCPU-hours.", "Of these, the runs added for a random alloy's supercell used 36 vCPU-hours.", "Its runs, timed or not, include those on its pure end members."]}}